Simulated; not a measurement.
{"formula": "Sr2YSbO6", "space_group": "P2_1/c", "property": "point defect", "of": {"defect": "W on Sb's site"}, "method": {"name": "r²SCAN supercell at one k-point, searched from several starting structures in PBEsol, relaxed in VASP, given its energies by single points in our DFT code, corrected for its size, and set against HSE06's band edges", "program": "VASP 6.6.1 for the supercells' structures, with our DFT code for their energies, our DFT code for the band edges and the permittivity, and pydefect 0.10.1 for the correction", "known_error": "Twenty donors' levels were 0.15 eV from measured ones on average, but the seven deeper than 0.1 eV were 0.4 off and the worst 1.4; formation energies were 0.5 eV off for Schottky and Frenkel pairs, nearly all in halides, and a like calculation of neutral oxygen vacancies was 0.8 eV off. All those tests but the oxygen vacancies' had VASP's energies for the supercells, and not our DFT code's. The cells weren't relaxed again in our DFT code, which would usually change the energies only slightly. A capture's relaxation and emission peak are more sensitive to that."}, "notes": ["Charges from +1 to −3 were calculated, in a supercell of 80 atoms whose images lie 11.6 Å apart. There, at one mean-value k-point, away from Γ, VASP relaxed 22 defect structures with PBEsol, and then, with r²SCAN, the best at each charge that the defect held. A relaxation stops, often at its first step in the second functional, once it is predicted to gain under 4 meV more in the first or 8 meV in the second, and that gain is counted. One that runs out of steps may have up to 50 meV left. The size correction (after Kumagai and Oba) uses a static permittivity of 15.4 to 17.5 by axis.", "Where W has a partly filled d or f shell, its levels are less sure, since r²SCAN misplaces such a shell.", "Each charge's spin was chosen at a k-point that splits degenerate levels, and in PBEsol unless another came close there, so a higher one may be the true one. Only the nearest neighbours are listed, so longer bonds may be left out. HSE06 often makes so wide a gap too narrow, by a few tenths of an eV or, in the widest, by over 2 eV, so levels may lie further from one edge or both than is given, and one just inside the true gap may be missed. The edges' error also passes into the formation energies of charged states, and of those with a shallow or localised carrier.", "Spin–orbit coupling is left out, though it is strong in the 5d shell of W, so any level or spin that involves that shell is less sure.", "The remaining notes are on the crystal's structure and ground state.", "The gap in r²SCAN is typically 20 to 30% too narrow, by our tests."], "caution": "Some of these results are doubtful; see the notes after them.", "structure": {"cell": {"a": 5.814, "b": 5.865, "c": 10.07, "beta": 125.03}, "sites": [["Sr", "4e", 0.2583, 0.0328, 0.7505], ["Y", "2a", 0, 0, 0], ["Sb", "2d", 0.5, 0, 0.5], ["O", "4e", 0.1893, 0.0201, 0.2651], ["O", "4e", 0.2683, 0.7008, 0.039], ["O", "4e", 0.3438, 0.228, 0.0414]], "relaxed_in": "r²SCAN", "starting_structure": "a calculated one from the Materials Project"}, "values": {"host_band_gap_eV": 5.77, "stable_charges": [1, 0, -1], "further_charges_may_be_stable": true, "transition_levels": [{"charges": "+1/0", "above_valence_band_eV": 4.3, "below_conduction_band_eV": 1.47}, {"charges": "0/-1", "above_valence_band_eV": 4.86, "below_conduction_band_eV": 0.91}], "formation_energy_with_fermi_level_at_valence_band_top_eV": {"+1": -3.34, "0": 0.97, "-1": 5.83}, "formation_energy_with_fermi_level_in_mid_gap_eV": -0.45, "growth_for_these_energies": {"favours_the_defect": "most", "chemical_potentials_from_elements_at_0_K_eV": {"W": -2.47, "Sb": 0.0}, "in_equilibrium_with": ["elemental Sb", "solid Y₂O₃ from the Materials Project", "solid Sr₃WO₆ from the Materials Project", "solid Sr₇W₄O₁₉ from the Materials Project"]}, "unpaired_electrons": {"+1": 0, "0": 1, "-1": 2}, "capture_of_a_carrier": {"charge_before": 0, "captures": "hole", "zero_phonon_line_eV": 4.3, "relaxation_energy_eV": 1.01, "mean_phonon_energy_meV": 85, "huang_rhys_factor": null, "classical_barrier_to_nonradiative_capture_eV": null, "emission_peak_if_radiative_eV": 3.3, "emission_width_at_300_K_eV": 0.71}}, "ground_state": {"method": "r²SCAN", "program": "our DFT code", "energy_above_hull_meV_per_atom": 0, "magnetic_order": "none"}, "notes_on_the_results": {"notes": ["Aligned by the mean electrostatic potential, HSE06's valence-band top lies 0.80 eV below r²SCAN's, and its conduction-band bottom 0.23 eV above r²SCAN's, whose gap is 4.74 eV with the supercell's settings. These values leave out spin–orbit coupling, which hardly changes the ground state's gap. Unless it is said below, a deep level stays put while those edges move, so its depth changes by that edge's shift.", "The formation energies and levels are from single points in our DFT code with r²SCAN, at the same k-point, on the structures that VASP relaxed: the perfect cell's and the defect's at charges of +1, 0, −1, −2 and −3. The elements' energies are our DFT code's too, as the chemical potentials are. The structures, the spins, the orbitals that decide which states count and the relaxation that follows a capture are VASP's. So are r²SCAN's own gap and band edges above, and the energy by which the perfect crystal traps a carrier, which therefore compares only roughly with the energies here.", "At a charge of +1, it has 6 O at 1.94 Å, where Sb had 6 O at 1.99 Å. At a charge of 0, with one unpaired electron and 84% of the atoms' spin on one W, it has 6 O at 1.99 Å, where Sb had 6 O at 1.99 Å. At a charge of −1, with two unpaired electrons and 85% of the atoms' spin on one W, it has 6 O at 2.02 to 2.06 Å, where Sb had 6 O at 1.99 Å. At a charge of −3, with two unpaired electrons and 85% of the atoms' spin on one W, it has 6 O at 2.02 to 2.07 Å, where Sb had 6 O at 1.99 Å.", "At a charge of 0 the defect can capture a hole from the valence-band top, which frees 4.30 eV. The atoms then move, by 1.8 amu^½ Å in mass-weighted distance, and give 1.01 eV to phonons, so the emission peaks at 3.30 eV. Of that relaxation, 0.39 eV is the correction for the cell's size, mostly for the ions' polarisation beyond it. The motion and its forces are only those within the cell. By the forces that set off that motion, the phonons' mean energy is 85 meV. That makes the band 0.69 eV wide at half its height in the cold, and 0.71 eV at 300 K. The classical barrier to capture and the Huang–Rhys factor are too sensitive to the small forces that were left on the initial structure to be given. Any error in HSE06's gap passes into these energies. Stiff modes rule the phonons' mean energy, so a Huang–Rhys factor made from it would be a lower bound. This isn't the light of a transition within W's own d or f shells, which wasn't calculated. The hole is taken from its band's edge, though by this method it first traps itself in this crystal, by 0.66 eV, which would lower the zero-phonon line by as much. In our tests in GaN, this method's emission peaks were 0.15 to 0.9 eV too low.", "At a charge of −3, but for the move of the conduction-band bottom to HSE06's, electrons are bound hardly more deeply than in the perfect crystal, if at all, and may lie on the host. So that charge isn't counted. Whether a charge more negative than −1 is stable isn't known, since that turns on an energy that this method can't give.", "These numbers aren't settled, and are only for information. With the Fermi level at the valence-band top, the formation energy came out at 11.31 eV at a charge of −2 and 16.64 eV at −3. Counted from the valence-band top, the runs put the level (−1/−3) at 5.41 eV.", "O₂ is taken as no richer than at 1000 K and 1 bar, and all else is at 0 K. With the Fermi level less than 3.34 eV above the valence-band top its energy is below zero, so it would form until it had pushed the Fermi level back.", "The remaining notes are on the crystal's structure and ground state.", "Learned potentials relaxed some other structures of this formula and put them higher, and DFT didn't calculate them, so one may still be lower."]}, "run_times": {"this_property": ["Our DFT code, r²SCAN single point (20 atoms, 36 k-points): 12 s on 4 vCPUs (AMD EPYC).", "Our DFT code, HSE06 single point with band energies (20 atoms, 24 k-points, bands at 4 k-points): 97 s on 16 vCPUs (AMD EPYC).", "Our DFT code, r²SCAN single point with band energies (20 atoms, 64 k-points, bands at 4 k-points): 16 s on 4 vCPUs (AMD EPYC).", "Our DFT code, r²SCAN DFPT Γ-point phonons, permittivity and Born charges with their ground state (20 atoms, 36 k-points, further k-points of its own for the field's response): 40 s on 16 vCPUs (AMD EPYC).", "pydefect, finite-size charge corrections, 27 runs: 1 to 3 s each on 4 vCPUs, summing to 69 s.", "Our DFT code, r²SCAN single point, 6 runs (80 atoms, 1 k-point): from 13 s to 3.1 min (spin-polarised, charged cell) on 4 vCPUs (Intel Xeon), summing to 9.6 min.", "Its runs, timed or not, include those on the perfect crystal, and any on an element, but not those behind its hull of competing phases."]}}